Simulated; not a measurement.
{"formula": "Mn3Rh2Te8", "space_group": "C2/m", "property": "magnetic ground state among collinear orders", "method": {"name": "r²SCAN+rVV10", "program": "dft", "known_error": "On metals of V to Ni other than oxides and halides in our tests, it told rightly whether a magnet has a net moment or is an antiferromagnet in 82 of 96, made strong magnets' net moments 14% too large on average, and gave moments to 13 of 22 that have no magnetic order. Its competing phases and elements may have used any of our builds. Put on one zero, their energies agreed within 0.13 meV per atom in nine of ten, but about one magnetic run in fifty ended in another state."}, "notes": ["The moments are spins alone, and a site's is that within a sphere whose radius is about 0.4 of its atom's shortest bond.", "A label such as Mn1 counts that element's sites, in the structure's order.", "The values with spin–orbit coupling rest on a further run, with no atom moved and the spins started along c. All the others leave it out.", "The polarisation is averaged over about 0.1 eV.", "Moments that are too large can reverse the polarisation's sign, as they do in iron.", "In our tests, without rVV10, r²SCAN made most magnetic metals' net moments too large, a few by over half. A weak moment can be several times too large, and even a large one may not be real."], "caution": "Some of these results are doubtful; see the notes after them.", "structure": {"cell": {"a": 13.546, "b": 7.829, "c": 6.697, "beta": 109.27}, "sites": [["Mn", "2a", 0, 0, 0], ["Mn", "4h", 0, 0.2535, 0.5], ["Rh", "4i", 0.2534, 0, 0.5035], ["Te", "4i", 0.1242, 0, 0.7337], ["Te", "4i", 0.3749, 0, 0.2598], ["Te", "8j", 0.133, 0.2426, 0.2705]], "relaxed_in": "r²SCAN+rVV10", "starting_structure": "a calculated one from the Alexandria database"}, "values": {"magnetic_order": "ferromagnetic", "kind_of_order_is_decided_in_this_method": true, "net_moment_μB_per_formula_unit": 11.09, "magnetisation_T": 0.39, "site_moments_μB": {"Mn1": 4.31, "Mn2": 3.7, "Rh": 0.09, "Te1": -0.14, "Te2": -0.14, "Te3": -0.07}, "spin_polarisation_at_fermi_level_percent": 72, "with_spin_orbit": {"sizes_of_spin_moments_μB": {"Mn": {"from": 3.72, "to": 4.31}}, "net_spin_moment_μB_per_formula_unit": 11.29}, "without_it_on_the_same_k_points": {"sizes_of_spin_moments_μB": {"Mn": {"from": 3.71, "to": 4.31}}, "net_spin_moment_μB_per_formula_unit": 11.1}, "list_of_orders": [{"order": "parallel spins", "energy_meV_per_magnetic_atom": 0}, {"order": "spins opposed in none of the Mn2–Mn2 pairs at 3.86 Å, none of the Mn1–Mn2 pairs at 3.89 Å and half at 6.77 Å", "energy_meV_per_magnetic_atom": 8.1}, {"order": "spins opposed in none of the Mn2–Mn2 pairs at 3.86 Å, none of the Mn1–Mn2 pairs at 3.89 Å and all at 6.77 Å", "energy_meV_per_magnetic_atom": 14.9}, {"order": "spins opposed in all of the Mn2–Mn2 pairs at 3.86 Å, none of the Mn1–Mn2 pairs at 3.89 Å and half at 6.77 Å", "energy_meV_per_magnetic_atom": 27}]}, "ground_state": {"method": "r²SCAN+rVV10", "program": "dft", "energy_above_hull_meV_per_atom": 116}, "notes_on_the_results": {"notes": ["By their coarse meshes of k-points, the list's energies can be several meV off.", "This is the lowest state found from 14 collinear starts. The list's distances and energies, per Mn, are from rougher runs with fewer k-points, on the structure relaxed from parallel spins. With the two compared states relaxed and with the full k-points, the best other state of short period (spins opposed in none of the Mn2–Mn2 pairs at 3.86 Å, none of Mn1–Mn2 at 3.89 Å and all at 6.77 Å) lies 9.1 meV per Mn higher. An order that turns over less often, as with two layers up and two down, or unevenly, as with one spin in four, lies closer to parallel spins, at +5.8 meV per Mn with the full k-points, but isn't counted as the best other state. The list leaves out further states, from +20 up."]}}